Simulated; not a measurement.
{"formula": "KCdFe2Br8", "space_group": "C2/m", "property": "magnetic ground state among collinear orders", "method": {"name": "r²SCAN+U+rVV10 (U = 2.5 eV on Fe)", "program": "dft", "known_error": "On oxides and halides with a U in our tests, it told rightly whether a magnet has a net moment or is an antiferromagnet in 158 of 184, missed measured ordered moments by 0.3 μB on average, and gave an order to 10 of 11 that really have none. Its competing phases and elements may have used any of our builds. Put on one zero, their energies agreed within 0.13 meV per atom in nine of ten, but about one magnetic run in fifty ended in another state."}, "notes": ["The moments are spins alone, and a site's is that within a sphere whose radius is about 0.4 of its atom's shortest bond.", "A label such as Br1 counts that element's sites, in the structure's order."], "caution": "Some of these results are doubtful; see the notes after them.", "structure": {"cell": {"a": 10.82, "b": 7.597, "c": 9.415, "beta": 97.67}, "sites": [["K", "2a", 0, 0, 0], ["Cd", "2c", 0, 0, 0.5], ["Fe", "4i", 0.3883, 0, 0.7239], ["Br", "4i", 0.2532, 0, 0.4989], ["Br", "4i", 0.3051, 0, 0.9426], ["Br", "8j", 0.0282, 0.2491, 0.7186]], "relaxed_in": "r²SCAN+U+rVV10 (U = 2.5 eV on Fe)", "starting_structure": "a calculated one from the Alexandria database"}, "values": {"magnetic_order": "ferromagnetic", "kind_of_order_is_decided_in_this_method": false, "net_moment_μB_per_formula_unit": 9.0, "magnetisation_T": 0.27, "site_moments_μB": {"Fe": 3.72, "Br1": 0.1, "Br2": 0.1, "Br3": 0.07}, "spin_polarisation_at_fermi_level_percent": -100, "whole_band_gap_of_the_insulating_spin_eV": 3.57, "list_of_orders": [{"order": "parallel spins", "energy_meV_per_magnetic_atom": 0}, {"order": "spins opposed in none of the Fe–Fe pairs at 5.13 Å, all at 5.43 Å and none at 6.15 Å", "energy_meV_per_magnetic_atom": 0.6}, {"order": "spins opposed in none of the Fe–Fe pairs at 5.13 Å, none at 5.43 Å and half at 6.15 Å", "energy_meV_per_magnetic_atom": 7.2}, {"order": "spins opposed in none of the Fe–Fe pairs at 5.13 Å, all at 5.43 Å and half at 6.15 Å", "energy_meV_per_magnetic_atom": 7.5}, {"order": "spins opposed in all of the Fe–Fe pairs at 5.13 Å, none at 5.43 Å and none at 6.15 Å", "energy_meV_per_magnetic_atom": 7.8}]}, "ground_state": {"method": "r²SCAN+U+rVV10", "program": "dft", "energy_above_hull_meV_per_atom": 94}, "notes_on_the_results": {"notes": ["By their coarse meshes of k-points, the list's energies can be several meV off.", "The polarisation is averaged over about 0.1 eV, and is negative since it favours the minority spin.", "The magnetic order is undecided, since the lowest states are too close to rank with confidence. One of them has opposed spins and no net moment, and the values are for another.", "This is the lowest state found from 14 collinear starts. The list's distances and energies, per Fe, are from rougher runs with fewer k-points, on the structure relaxed from parallel spins. With the full k-points, and relaxed only where that promised a gain, the best other state lies 0.5 meV per Fe higher. The list leaves out further states, from +8.7 up.", "The electrons with a U may settle in several states, and this is the lowest that a search found in this cell. A run that starts from free atoms' orbitals, with high parallel spins, ends instead in another metallic state. That lies 3 meV per atom above the lowest state that a search of the orbitals finds, with both on a starting guess that a learned potential had relaxed and DFT hadn't.", "The ground state's Fermi level lies about 0.2 eV above a gap of about 0.6 eV, with 1 electron between them for every 12 atoms, and about 0.2 eV below a gap of about 1.3 eV, with 1 hole between them for every 12 atoms. It is a half-metal, with its gap in the majority spin.", "The crystal comes out as a metal with its U, which suits insulators: a U favours moments, and an order of charges or orbitals that would open a gap can be missed."]}}